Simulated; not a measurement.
{"reaction": "Al(OiPr)3 → AlH(OiPr)2 + Me2CO", "what": "β-Hydride elimination from OiPr in triisopropoxoaluminium, in the gas", "ligands": {"OiPr": "isopropoxo"}, "about": "Each species is calculated as one uncharged molecule in vacuum, in its lowest form found, whatever its form in a real solid, liquid or vapour. Molecules are chosen to fill series, and some have never been made.", "series": ["β-Hydride elimination from OiPr in M(OiPr)3, in the gas", "β-Hydride elimination from X in AlX3, in the gas", "β-Hydride elimination from OiPr in Al(OiPr)Z2, in the gas"], "method": {"program": "The DFT code, in Gaussian basis sets, with all electrons and scalar relativity (X2C).", "structures": "Shapes, conformers and spins were searched with the learned potential OrbMol-v2. The lowest few of each spin were then relaxed in PBE0-D3(BJ), which also gave the harmonic vibrations. That used x2c-TZVPPall on C and H, and the energies' basis on other atoms.", "energies": "Single points on those structures, each with a search for lower electronic states, in x2c-TZVPPall (quadruple zeta from K on) with added diffuse functions, and with no counterpoise correction. Open shells are unrestricted, and so is a singlet where that lowers it. Each species has the spin that is lowest in ωB97M-V, which is the main method. ωB97M(2) is a double hybrid.", "CCSD(T)": "On restricted Hartree–Fock orbitals, in x2c-TZVPPall, plus MP2's change on going to x2c-QZVPPall with added diffuse functions. Hf to Hg instead have cc-pwCVTZ-PP and cc-pwCVQZ-PP, with core potentials. The valence is correlated, with any shells just under it, and the rest is frozen. It isn't extrapolated to a complete basis.", "thermal_terms": "An ideal gas at 1 bar, of rigid rotors with PBE0-D3(BJ)'s unscaled harmonic vibrations. The entropy of modes under about 100 cm⁻¹ is damped by Grimme's formula. Only one conformer counts, so entropies and free energies of floppy molecules are rough. All the methods share these terms, and the spin–orbit shift.", "charges_and_bond_orders": "Intrinsic charges and spin populations come from the DFT code's own form of intrinsic atomic orbitals, and bond orders are Wiberg–Mayer indices in similar orbitals.", "spin_orbit_coupling": "Only degenerate radicals' first-order lowering is counted, from their PBE0 orbitals, or for a free atom from the DFT code's built-in PBE atom."}, "check_against_measurements": "This kind of step is unchecked, as the check had no such case. On 16 measured enthalpies of reductive elimination (of H2, CH4, SiH4 or a halogen, mostly from groups 13 and 14), ωB97M-V is off by a mean of 11 kJ/mol (3.7%), and passes the marks that were set beforehand.", "check_of_the_search": "Of 139 random reactions that were searched again, with 2.5 times the effort and other random starts, 0 of 263 species and 2 of 32 saddles came out over 4 kJ/mol lower. The largest fall in a barrier was 41 kJ/mol (13%). The reaction enthalpies moved by a mean of 0.1 kJ/mol (0.04%). That leaves out 1 whose repeat hadn't ended.", "products_less_reactants": {"enthalpy_at_298_K_kJ_per_mol": {"ωB97M-V": 176.1, "PBE0-D3(BJ)": 177.8, "r²SCAN-D4": 179.0, "ωB97M(2)": 173.3, "CCSD(T)": 179.7}, "agreement": "The 5 values agree on its sign. They span 6 kJ/mol, or 4% of ωB97M-V's.", "its_parts_kJ_per_mol": {"ωB97M-V electronic energy": 196.4, "spin–orbit shift": 0.0, "PBE0-D3(BJ) zero-point energy": -22.8, "heating to 298 K": 2.6}, "PBE0-D3(BJ)_entropy_at_298_K_J_per_mol_K": 202, "ωB97M-V_Gibbs_energy_at_1_bar_kJ_per_mol": {"298 K": 116, "500 K": 73, "700 K": 30}, "D3(BJ)_dispersion's_part_of_PBE0's_value_kJ_per_mol": 13.2}, "barrier": {"path": "One step, in the reactant's spin, in which a hydrogen moves from the ligand's β carbon to the centre, through a four-membered ring. No other mechanism was searched, and one may be faster.", "search": "It's the lowest found in 48 tries with the learned potential OrbMol-v2, refined in PBE0-D3(BJ). Only the potential's own saddle, which lies close by, was followed downhill to both sides.", "check_against_measurements": "This reaction counts as unchecked, as the check had too few cases like it. A check on 9 measured activation energies (of β-hydride elimination from alkyls of B, Al and Ga, and of the decay of SiH4, Si2H6 and GeH4) missed its marks, as only 5 gave a saddle in PBE0. With ωB97M-V added for such saddles, 9 of the same cases give one, and ωB97M-V is off by a mean of 10 kJ/mol (6.3%), and most on Si2H6, whose saddle lies under its products. Its changes between like molecules are 83% off, and too few are clear for a verdict.", "notes": ["In enthalpy the saddle lies below the separate products, so parting those takes more than this barrier."], "from_the_separate_reactants_to_the_saddle_without_tunnelling": {"enthalpy_at_298_K_kJ_per_mol": {"ωB97M-V": 143.6, "PBE0-D3(BJ)": 139.2, "r²SCAN-D4": 129.9, "ωB97M(2)": 147.6, "CCSD(T)": 152.3}, "agreement": "The 5 values agree on its sign. They span 22 kJ/mol, or 16% of ωB97M-V's.", "its_parts_kJ_per_mol": {"ωB97M-V electronic energy": 161.6, "spin–orbit shift": 0.0, "PBE0-D3(BJ) zero-point energy": -17.9, "heating to 298 K": -0.1}, "PBE0-D3(BJ)_entropy_at_298_K_J_per_mol_K": 18, "ωB97M-V_Gibbs_energy_at_1_bar_kJ_per_mol": {"298 K": 138, "500 K": 133, "700 K": 128}, "D3(BJ)_dispersion's_part_of_PBE0's_value_kJ_per_mol": -1.8}, "saddle_in_PBE0-D3(BJ)": {"imaginary_wavenumber_cm⁻¹": 385, "breaking": [{"bond": "C–H", "length_Å": 1.963, "order": 0.16}, {"bond": "Al–O", "length_Å": 1.892, "order": 0.38}], "forming": [{"bond": "Al–H", "length_Å": 1.656, "order": 0.59}], "moving_hydrogen's_intrinsic_charge_e": -0.27, "centre's_intrinsic_charge_e": 1.23, "atoms_Å": "Al 0.000 0.000 0.000; C 0.526 -3.734 -1.252; C 0.656 -2.756 -0.100; C 0.298 -3.398 1.229; O -0.177 -1.655 -0.341; H 1.175 -4.601 -1.109; H -0.507 -4.080 -1.327; H 0.792 -3.251 -2.193; H 1.709 -2.432 -0.050; H -0.741 -3.734 1.207; H 0.937 -4.259 1.437; H 0.409 -2.679 2.042; C 1.501 2.457 1.265; C 1.766 0.989 1.238; C 3.181 0.533 1.134; O 0.883 0.184 1.663; H 1.770 2.800 2.272; H 0.444 2.660 1.101; H 2.115 2.992 0.545; H 1.310 0.770 -0.658; H 3.653 0.744 2.102; H 3.230 -0.537 0.952; H 3.723 1.083 0.368; C -3.302 0.010 -1.062; C -2.722 0.772 0.115; C -2.956 0.039 1.425; O -1.354 1.024 -0.086; H -4.379 -0.132 -0.947; H -2.828 -0.972 -1.142; H -3.123 0.554 -1.991; H -3.218 1.750 0.173; H -4.023 -0.091 1.620; H -2.518 0.593 2.257; H -2.496 -0.953 1.389"}}, "rates": {"method": "Transition-state theory for this one path, with no tunnelling or recrossing. It's capped where the step or its reverse would outrun the collisions of hard spheres 5 Å across. It's the forward rate alone, in the high-pressure limit, so a small molecule at a reactor's pressure can be far slower, and a surface far faster. The rates aren't checked against measurements, and an error of 10 kJ/mol changes one 8-fold at 300 °C. The methods share their entropies, whose error can be tenfold too, and isn't in the spread.", "200 °C": {"log10_of_the_rate_per_s": {"ωB97M-V": -1.8, "PBE0-D3(BJ)": -1.3, "r²SCAN-D4": -0.3, "ωB97M(2)": -2.2, "CCSD(T)": -2.8}, "spread_across_methods_in_powers_of_ten": 2.5, "in_ωB97M-V": {"set_by": "the saddle", "ΔH_kJ_per_mol": 144, "log10_of_the_prefactor_of_exp(−ΔH/RT)_per_s": 14.1}}, "300 °C": {"log10_of_the_rate_per_s": {"ωB97M-V": 1.1, "PBE0-D3(BJ)": 1.5, "r²SCAN-D4": 2.3, "ωB97M(2)": 0.7, "CCSD(T)": 0.3}, "spread_across_methods_in_powers_of_ten": 2.0, "in_ωB97M-V": {"set_by": "the saddle", "ΔH_kJ_per_mol": 144, "log10_of_the_prefactor_of_exp(−ΔH/RT)_per_s": 14.2}}, "400 °C": {"log10_of_the_rate_per_s": {"ωB97M-V": 3.1, "PBE0-D3(BJ)": 3.5, "r²SCAN-D4": 4.2, "ωB97M(2)": 2.8, "CCSD(T)": 2.5}, "spread_across_methods_in_powers_of_ten": 1.7, "in_ωB97M-V": {"set_by": "the saddle", "ΔH_kJ_per_mol": 144, "log10_of_the_prefactor_of_exp(−ΔH/RT)_per_s": 14.3}}}, "species": [{"species": "Al(OiPr)3", "name": "triisopropoxoaluminium", "formula": "C9H21AlO3", "spin": "singlet", "starts_relaxed": {"by the learned potential": 52, "by DFT, until clearly higher": 2}, "in_PBE0-D3(BJ)": {"bonds_to_the_centre": [{"ligand": "OiPr", "count": 3, "distances_Å": {"Al–O": 1.684}, "bond_order": 0.8, "relaxed_force_constant_N_per_m": 405, "ligand's_intrinsic_charge_e": -0.47}], "angles_degrees": {"O–Al–O": [120]}, "centre's_charge_e": {"intrinsic": 1.41, "Bader": 2.52}, "dipole_moment_D": 0.01, "highest_filled_level_eV": -7.8, "orbital_gap_eV": 7.45, "zero_point_energy_kJ_per_mol": 777.9, "entropy_at_298_K_J_per_mol_K": 552, "strongest_harmonic_infrared_bands_[cm⁻¹,km/mol]": [[1054, 268], [1210, 862], [3016, 128], [3121, 163], [3128, 150]], "atoms_Å": "Al 0.000 0.000 0.000; C 1.163 -3.183 -0.025; C 0.601 -2.482 -1.246; C 1.699 -1.982 -2.166; O -0.249 -1.423 -0.865; H 1.763 -4.049 -0.311; H 1.800 -2.498 0.543; H 0.355 -3.527 0.623; H -0.022 -3.193 -1.802; H 2.344 -1.278 -1.632; H 2.317 -2.808 -2.523; H 1.270 -1.475 -3.032; C 1.911 2.748 0.553; C 2.046 1.453 1.333; C 1.374 1.539 2.690; O 1.533 0.370 0.591; H 0.855 2.984 0.397; H 2.397 2.658 -0.420; H 2.372 3.579 1.090; H 3.113 1.246 1.484; H 0.309 1.756 2.568; H 1.479 0.595 3.227; H 1.817 2.331 3.298; C -2.811 1.042 -1.588; C -2.649 1.025 -0.079; C -3.339 -0.171 0.549; O -1.284 1.054 0.275; H -3.865 1.093 -1.868; H -2.385 0.133 -2.022; H -2.300 1.907 -2.015; H -3.093 1.940 0.330; H -4.411 -0.160 0.339; H -3.202 -0.165 1.632; H -2.921 -1.099 0.148"}}, {"species": "AlH(OiPr)2", "name": "hydridodiisopropoxoaluminium", "formula": "C6H15AlO2", "spin": "singlet", "starts_relaxed": {"by the learned potential": 32, "by DFT, until clearly higher": 3}, "in_PBE0-D3(BJ)": {"bonds_to_the_centre": [{"ligand": "H", "count": 1, "distances_Å": {"Al–H": 1.563}, "bond_order": 0.91, "relaxed_force_constant_N_per_m": 230, "ligand's_intrinsic_charge_e": -0.23}, {"ligand": "OiPr", "count": 2, "distances_Å": {"Al–O": 1.685}, "bond_order": 0.81, "relaxed_force_constant_N_per_m": 397, "ligand's_intrinsic_charge_e": -0.49}], "angles_degrees": {"H–Al–O": [119], "O–Al–O": [122]}, "centre's_charge_e": {"intrinsic": 1.2, "Bader": 2.41}, "dipole_moment_D": 1.93, "highest_filled_level_eV": -7.9, "orbital_gap_eV": 7.54, "zero_point_energy_kJ_per_mol": 535.6, "entropy_at_298_K_J_per_mol_K": 458, "strongest_harmonic_infrared_bands_[cm⁻¹,km/mol]": [[488, 140], [750, 137], [1201, 141], [1213, 243], [2003, 137]], "atoms_Å": "Al 0.000 0.000 0.000; H -1.416 0.574 -0.332; C 0.671 -3.375 2.076; C 1.165 -2.410 1.018; C 1.674 -3.133 -0.214; O 0.112 -1.543 0.667; H 1.471 -4.047 2.394; H -0.152 -3.974 1.680; H 0.308 -2.831 2.949; H 1.995 -1.826 1.443; H 0.868 -3.717 -0.664; H 2.494 -3.809 0.038; H 2.039 -2.421 -0.959; C 3.477 1.705 -1.085; C 2.742 0.822 -0.098; C 3.071 1.183 1.338; O 1.357 0.946 -0.322; H 3.222 1.428 -2.109; H 3.196 2.749 -0.933; H 4.558 1.613 -0.960; H 3.049 -0.220 -0.271; H 4.141 1.089 1.531; H 2.770 2.213 1.542; H 2.542 0.527 2.034"}}, {"species": "Me2CO", "name": "acetone", "formula": "C3H6O", "smiles": "CC(C)=O", "spin": "singlet"}], "run_times": ["search over shapes, conformers and spins, with the learned potential OrbMol-v2, 3 runs (10 to 34 atoms): 17 to 486 s each on 4 vCPUs (AMD EPYC, Intel Xeon).", "PBE0-D3(BJ) relaxations and vibrations, in the DFT code (34 atoms): 280 s on 16 vCPUs (AMD EPYC).", "single points in four functionals, with PBE0's charges and bond orders, in the DFT code, 2 runs (34 atoms): 145 to 146 s each on 16 vCPUs (AMD EPYC).", "PBE0-D3(BJ) relaxations and vibrations, in the DFT code (24 atoms): 260 s on 8 vCPUs (AMD EPYC).", "single points in four functionals, with PBE0's charges and bond orders, in the DFT code (24 atoms): 142 s on 8 vCPUs (AMD EPYC).", "PBE0-D3(BJ) relaxations and vibrations, in the DFT code (10 atoms): 15 s on 4 vCPUs (AMD EPYC).", "single points in four functionals, with PBE0's charges and bond orders, in the DFT code (10 atoms): 29 s on 4 vCPUs (AMD EPYC).", "CCSD(T) in a triple-zeta basis, and MP2 in a quadruple-zeta one, in the DFT code, 2 runs (34 atoms): 46 to 48 s each on one H200.", "CCSD(T) in a triple-zeta basis, and MP2 in a quadruple-zeta one, in the DFT code (24 atoms): 434 s on 32 vCPUs (AMD EPYC).", "CCSD(T) in a triple-zeta basis, and MP2 in a quadruple-zeta one, in the DFT code (10 atoms): 11 s on 8 vCPUs (AMD EPYC).", "search for the saddle point, with the learned potential OrbMol-v2 (34 atoms): 1,177 s on 4 vCPUs (AMD EPYC).", "PBE0-D3(BJ) saddle search and vibrations, in the DFT code (34 atoms): 155 s on 16 vCPUs (AMD EPYC)."]}